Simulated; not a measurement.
{"title": "Selective deposition: binding and first reactions of PhPO₃H₂ [phenylphosphonic acid] on amorphous SiO₂ with 4.1 OH per nm²", "notation": "A star marks what is bound to the surface.", "series": [{"series": "Selective deposition: PhPO₃H₂ [phenylphosphonic acid] on each surface", "what_changes": "the surface"}, {"series": "Selective deposition: each inhibitor on amorphous SiO₂ with 4.1 OH per nm²", "what_changes": "the inhibitor"}], "method": {"slab": "The slab was cut from a glass that the learned potential PET-MAD-S 1.6 quenched from the melt, and that r²SCAN+rVV10 relaxed to zero stress. Its lower part is held, and the cut bonds there are capped with H or OH. That potential chose which silanols to condense, and annealed the top, and r²SCAN+rVV10 then chose among several forms. For this record DFT relaxed all but the 34 held atoms of the slab's 101 (Si₂₉H₁₂O₆₀), in a periodic cell of 12.05 by 12.04 Å at 91° (1.45 nm²) that is 32.5 Å high.", "dft": "Plane-wave PAW DFT, with a cutoff of 540 eV (around which the plane waves fade out), the Γ point alone, Gaussian smearing of 0.01 eV and a dipole correction. Each gas is one molecule in a box, at the same cutoff. Structures were converged on r²SCAN+rVV10's own forces, to 0.03 eV/Å unless a doubt says otherwise, by our optimiser, in which a learned potential only chooses the next point. Each energy is then a single point with a search for lower electronic states, magnetic ones included. The values in HSE06-D3(BJ), optB88-vdW, rev-vdW-DF2 and ωB97M-V are such single points on r²SCAN+rVV10's structures, and not those methods' own minima or saddles.", "search_for_poses": "Poses of the whole molecule were proposed by the learned potential PET-MAD-S 1.6.0 and another learned potential, from 240 starts and by brief heating. DFT relaxed 7 of the lowest. The bound state is the lowest that stayed whole, of those and of the reactions' own starts, and a lower one may exist.", "search_for_reactions": "The sorts of reaction were chosen by rule, from the molecule's groups and the face's sites. Each was searched with the potential PET-MAD (PET-MAD-S 1.6, learned from r²SCAN without spin), with D3(BJ) added, from many docked starts at a few sites of each kind and from the lowest poses, by climbing from half-made bonds and by driving them. A second search with a learned potential proposed further paths. DFT followed the likeliest paths of the likeliest sorts, going by their tops and by how firmly their products are held. A product is its own path's, and a lower one may lie at another site. A saddle has a negative curvature in DFT, and was followed down on both sides. No barrier was searched for between the gas, the bound state and a path's own start. A lower path, or another reaction altogether, may exist.", "warnings": "The optimiser's points go through the program's interface for dynamics, which can warn of a trajectory's energy whenever the search jumps to an unrelated structure. A real change of electronic state at a given structure shows against its single point, and is then listed as a doubt.", "states": "All of these are r²SCAN+rVV10's, unless a key names another method. An atom's number is its place in the cell, and a bonded neighbour is any atom within about 1.3 times the sum of the covalent radii, which at a saddle can be a mere contact. Energies count from the surface before the step, with any arriving gas far away. An imaginary wavenumber is from DFT's curvature along a direction that the optimiser's model gave, so its size is a lower limit. A slab's gap and edges are those of the whole thin slab at its k-points, surface states and underside included, so they aren't the material's own. Where a molecule has no bound empty level, its LUMO is a state of its box. The dipole is the whole cell's, and is positive where its positive end is on top. Lists of vibrations hold the other atoms still, and so can give a smaller imaginary one. Positions are those of the molecule and the atoms that hold it, with the vacuum along +z."}, "known_errors": ["This method's transition states missed our check against measurements: r²SCAN+rVV10 put 18 of 19, mostly of small molecules on silicon and metals, lower against the gas than experiments do, and was off by 0.38 eV on average (76% of their mean size, or 3.7 decades in a rate at 250 °C), and rev-vdW-DF2 by 0.30 eV (59%). A second check judged r²SCAN+rVV10's mean errors by pass marks that we fixed beforehand. Its measurements are mostly of small molecules, and its desorptions mostly of weakly bound ones, near 200 K. The 55 free-energy barriers to desorption from metals were 22% off, mostly too high, which passes, but is no better than guessing one value for all (rev-vdW-DF2 was 30% off, mostly too low, and misses). Without Au and Ag r²SCAN+rVV10's error is 32%, which would miss. The 31 on bare oxides and graphite were 18% off, which passes (rev-vdW-DF2 was 29% off, and misses). The 20 prefactors of desorption were 1.5 decades off, mostly too high, which only just passes, but is no better than guessing one value for all. The 16 free-energy barriers to a first reaction on metals were 26% off, mostly too low, which misses (rev-vdW-DF2 was 26% off, mostly too low, and misses). The 14 free-energy barriers to a layer's decomposition on metals were 51% off, mostly too high, which misses, and is no better than guessing one value for all (rev-vdW-DF2 was 50% off, and misses). The worst was four times too high, in a perfect layer that left its fragments no free site, and 3 more layers gave no value. The 10 chances that a precursor reacts at a collision were 4.2 decades off, too high in 8, which misses, and is no better than guessing one value for all (rev-vdW-DF2 was 4.0 decades off, too high in 8, and misses). About half of those references are our estimates from the dose that saturates a face, whereas the calculation is for its best site. The 12 chances that H₂ or CH₄ reacts at a collision with a metal were 1.6 decades off, too high in 12, which passes (rev-vdW-DF2 was 1.0 decades off, too high in 10, and passes). The 43 full layers' densities were 27% off, which misses. On metals the outcome was right for 42 of 43 molecules that react on heating, and 18 of 27 that leave whole, which misses. Another 5 of its slowest cases hadn't ended. No rate was checked for a precursor of Mo, Ru or Hf, on a native oxide, or for any precursor on a layer.", "In r²SCAN+rVV10, 39 bound states moved by 0.02 eV on average (1% of the binding), and by 0.2 eV at most. The tops of 34 fastest reactions moved by 0.11 eV (11% of the barrier): four were lower by 0.1 to 0.5 eV, and three were higher, the worst by 0.8 and 1.2 eV. Once a slower reaction's top fell by 0.5 eV, which made it the fastest. Both searches share their potentials and their rules for sites, so they can miss the same path.", "Outside the rates, energies are electronic ones, extrapolated to no smearing, with no zero-point, thermal or entropy terms and no spin–orbit coupling. They hold for this slab and coverage, and the slab's size wasn't varied for this case.", "The face is one ideal slab, without steps, defects or impurities other than any that its description names, and it carries one such molecule in each cell.", "These are calculated steps on ideal slabs, and no forecast of whether or where a film grows, even where the methods agree. A rule that we built on such steps called 22 of 50 published cases of selective deposition rightly (44%), where always saying “no selectivity” gets 25.", "The SiO₂ slab isn't in its lowest form. The values here count from the slab as it was prepared, unless they say otherwise."], "doubts": ["This is one patch of 1.5 nm² of one glass, whose sites differ from each other and from other patches'. It has strained small rings, and hollows about 5 Å deep."], "binding": {"value": {"quantity": "adsorption energy, which is negative where it binds. With its sign turned it's the barrier to desorption, if none lies in the way of adsorption", "eV": {"r²SCAN+rVV10": -1.68, "HSE06-D3(BJ)": -1.85, "optB88-vdW": -1.89, "rev-vdW-DF2": -1.58, "ωB97M-V": -1.7}, "agreement": "The slab's 5 methods with dispersion agree on the sign, and span 0.31 eV, or 18% of r²SCAN+rVV10's value."}, "relaxed_poses_above_the_lowest_in_r²SCAN+rVV10_eV": "0.00, 0.00, 0.05, 0.05, 0.08, 0.15, 0.45. These are the relaxations' own energies, before any search for a lower magnetic state.", "held_by": "2 hydrogen bonds between its O and the face's H and 1 hydrogen bond between its H and the face's O", "shortest_distances_Å": {"its O to the face's H": 1.65, "its H to the face's O": 1.83}, "states": {"the surface alone": {"bonded_neighbours_Å": {"H93": "O92 0.96", "H101": "O100 0.96"}, "bader_charges_e": {"H93": 0.61, "H101": 0.62}, "gap_eV": {"r²SCAN+rVV10": 6.22, "HSE06-D3(BJ)": 7.34}, "band_edges_from_the_vacuum_eV": {"r²SCAN+rVV10": {"highest_filled": -8.15, "lowest_empty": -1.93}, "HSE06-D3(BJ)": {"highest_filled": -9.09, "lowest_empty": -1.75}}, "dipole_e_Å": -0.49}, "the free molecule": {"bonded_neighbours_Å": {"O102": "P103 1.47", "P103": "O102 1.47, O104 1.59, O105 1.61, C106 1.78"}, "bader_charges_e": {"O102": -1.53, "P103": 3.65}, "homo_lumo_gap_eV": {"r²SCAN+rVV10": 5.07, "HSE06-D3(BJ)": 5.81}}, "the bound molecule": {"bonded_neighbours_Å": {"H93": "O92 0.98", "H101": "O100 0.99", "O102": "P103 1.49", "P103": "O102 1.49, O104 1.58, O105 1.59, C106 1.77"}, "bader_charges_e": {"H93": 0.65, "H101": 0.68, "O102": -1.53, "P103": 3.67, "sum over the atoms from the gas": 0.06}, "gap_eV": {"r²SCAN+rVV10": 4.88, "HSE06-D3(BJ)": 5.65}, "dipole_e_Å": -0.52}}, "vibrations": {"method": "r²SCAN+rVV10, harmonic, with imaginary wavenumbers written as negative", "moving_atoms": "C6H9O4P", "zero_point_energy_less_the_reactants_eV": 0.08, "wavenumbers_per_cm": [3793, 3436, 3355, 3211, 3201, 3182, 3178, 3157, 3134, 1628, 1611, 1515, 1466, 1370, 1339, 1254, 1208, 1184, 1179, 1149, 1106, 1067, 1054, 1030, 1020, 1003, 1002, 995, 967, 954, 888, 864, 768, 753, 750, 730, 724, 716, 629, 586, 539, 513, 463, 413, 400, 345, 323, 314, 288, 255, 247, 182, 148, 120, 94, 77, 59, 52, 35, 31]}, "positions_Å": "O92 11.30 0.84 15.75; H93 11.41 1.75 16.13; O100 11.07 5.33 15.89; H101 11.70 4.59 16.08; O102 12.43 3.17 16.51; P103 13.83 2.66 16.59; O104 14.00 1.27 15.88; O105 14.18 2.48 18.12; C106 15.05 3.73 15.88; C107 15.27 4.97 16.48; C108 16.14 5.88 15.89; C109 16.76 5.55 14.68; C110 16.55 4.32 14.09; C111 15.71 3.39 14.69; H112 13.13 0.83 15.76; H113 15.08 2.16 18.28; H114 14.76 5.23 17.40; H115 16.33 6.84 16.35; H116 17.41 6.28 14.21; H117 17.03 4.08 13.15; H118 15.54 2.42 14.24"}, "reactions": [{"sort": "condensation of its O–H with the face's O–H group", "equation": "OH* + PhPO₃H₂ → C₆H₆O₃P* + H₂O", "reacting_bonds": {"where_the_path's_search_began": "in place of an OH bonded to one Si, with the acid's other O binding", "bonds_to_form": ["H113–O92", "Si71–O102"], "bonds_to_break": ["O105–H113", "Si71–O92"]}, "outcome": "Two saddles were found on the path. The product has a lower form, which a learned potential found and DFT relaxed, and the way to it wasn't calculated.", "values": [{"quantity": "barrier, from the bound molecule to the highest saddle", "eV": {"r²SCAN+rVV10": 0.82, "HSE06-D3(BJ)": 0.9, "optB88-vdW": 0.91, "rev-vdW-DF2": 0.83, "ωB97M-V": 0.9}, "agreement": "The slab's 5 methods with dispersion span 0.09 eV, or 11% of r²SCAN+rVV10's value."}, {"quantity": "energy of the highest saddle, from the reactants apart", "eV": {"r²SCAN+rVV10": -0.86, "HSE06-D3(BJ)": -0.94, "optB88-vdW": -0.98, "rev-vdW-DF2": -0.75, "ωB97M-V": -0.79}, "agreement": "The slab's 5 methods with dispersion agree on the sign, and span 0.23 eV, or 27% of r²SCAN+rVV10's value."}, {"quantity": "reaction energy with all the products on the surface, from the reactants apart", "eV": {"r²SCAN+rVV10": -1.32, "HSE06-D3(BJ)": -1.41, "optB88-vdW": -1.42, "rev-vdW-DF2": -1.17, "ωB97M-V": -1.34}, "agreement": "The slab's 5 methods with dispersion agree on the sign, and span 0.25 eV, or 19% of r²SCAN+rVV10's value."}, {"quantity": "reaction energy with the by-product in the gas, from the reactants apart", "eV": {"r²SCAN+rVV10": -0.62, "HSE06-D3(BJ)": -0.76, "optB88-vdW": -0.76, "rev-vdW-DF2": -0.54, "ωB97M-V": -0.68}, "agreement": "The slab's 5 methods with dispersion agree on the sign, and span 0.22 eV, or 35% of r²SCAN+rVV10's value."}, {"quantity": "the same, with the product in its settled form", "eV": {"r²SCAN+rVV10": -0.92, "HSE06-D3(BJ)": -1.06, "optB88-vdW": -1.0, "rev-vdW-DF2": -0.8, "ωB97M-V": -0.96}, "agreement": "The slab's 5 methods with dispersion agree on the sign, and span 0.26 eV, or 28% of r²SCAN+rVV10's value."}, {"quantity": "desorption energy of the by-product, which includes the surface's relaxation afterwards, with no barrier searched for", "eV": {"r²SCAN+rVV10": 0.7, "HSE06-D3(BJ)": 0.65, "optB88-vdW": 0.66, "rev-vdW-DF2": 0.63, "ωB97M-V": 0.66}, "agreement": "The slab's 5 methods with dispersion agree on the sign, and span 0.07 eV, or 10% of r²SCAN+rVV10's value."}], "notes": ["Where two minima follow each other on the path, the saddle between them wasn't located. They can differ in conformation or in bonding."], "states": [{"state": "the path's start", "is": "a minimum", "energy_eV": -1.14, "lengths_Å": {"H113–O92": 1.66, "Si71–O102": 3.03, "O105–H113": 0.99, "Si71–O92": 1.65}, "bonded_neighbours_Å": {"Si71": "O65 1.61, O78 1.62, O66 1.63, O92 1.65", "O92": "H93 0.97, Si71 1.65", "O102": "P103 1.48", "O105": "H113 0.99, P103 1.58", "H113": "O105 0.99"}, "bader_charges_e": {"Si71": 3.35, "O92": -1.43, "O102": -1.54, "O105": -1.46, "H113": 0.66, "sum over the atoms from the gas": 0.01}, "gap_eV": {"r²SCAN+rVV10": 4.96, "HSE06-D3(BJ)": 5.76}, "dipole_e_Å": -0.39}, {"state": "intermediate 1", "is": "a minimum", "energy_eV": -1.1, "lengths_Å": {"H113–O92": 1.51, "Si71–O102": 2.0, "O105–H113": 1.02, "Si71–O92": 1.68}}, {"state": "saddle 1", "is": "a saddle", "energy_eV": -0.86, "lengths_Å": {"H113–O92": 1.17, "Si71–O102": 1.78, "O105–H113": 1.24, "Si71–O92": 1.81}, "angles_deg": {"O105–H113–O92": 163, "Si71–O92–H113": 116, "O92–Si71–O102": 84}, "imaginary_wavenumber_per_cm": 298, "bonded_neighbours_Å": {"Si71": "O65 1.67, O66 1.67, O78 1.69, O102 1.78, O92 1.81", "O92": "H93 0.96, H113 1.17, Si71 1.81", "O102": "P103 1.54, Si71 1.78", "O105": "H113 1.24, P103 1.51", "H113": "O92 1.17, O105 1.24"}, "bader_charges_e": {"Si71": 3.36, "O92": -1.35, "O102": -1.62, "O105": -1.49, "H113": 0.66}, "gap_eV": {"r²SCAN+rVV10": 4.99, "HSE06-D3(BJ)": 5.75}, "dipole_e_Å": -0.29}, {"state": "intermediate 2", "is": "a minimum", "energy_eV": -0.99, "lengths_Å": {"H113–O92": 1.0, "Si71–O102": 1.67, "O105–H113": 1.67, "Si71–O92": 2.06}}, {"state": "saddle 2", "is": "a saddle", "energy_eV": -0.98, "lengths_Å": {"H113–O92": 0.99, "Si71–O102": 1.66, "O105–H113": 1.77, "Si71–O92": 2.15}, "angles_deg": {"O105–H113–O92": 151, "Si71–O92–H113": 112, "O92–Si71–O102": 83}, "imaginary_wavenumber_per_cm": 38, "bonded_neighbours_Å": {"Si71": "O78 1.63, O65 1.65, O102 1.66, O66 1.66, O92 2.15", "O92": "H93 0.96, H113 0.99, Si71 2.15", "O102": "P103 1.56, Si71 1.66", "O105": "P103 1.48", "H113": "O92 0.99"}, "bader_charges_e": {"Si71": 3.37, "O92": -1.25, "O102": -1.65, "O105": -1.53, "H113": 0.65}, "gap_eV": {"r²SCAN+rVV10": 5.1, "HSE06-D3(BJ)": 5.88}, "dipole_e_Å": -0.31}, {"state": "the path's end", "is": "a minimum", "energy_eV": -1.32, "lengths_Å": {"H113–O92": 0.97, "Si71–O102": 1.63, "O105–H113": 2.02, "Si71–O92": 3.23}, "bonded_neighbours_Å": {"Si71": "O78 1.60, O65 1.61, O102 1.63, O66 1.63", "O92": "H93 0.96, H113 0.97", "O102": "P103 1.56, Si71 1.63", "O105": "P103 1.47", "H113": "O92 0.97"}, "bader_charges_e": {"Si71": 3.37, "O92": -1.2, "O102": -1.65, "O105": -1.52, "H113": 0.63}, "gap_eV": {"r²SCAN+rVV10": 5.06, "HSE06-D3(BJ)": 5.83}, "dipole_e_Å": -0.45}, {"state": "the surface after the step", "is": "a minimum", "lengths_Å": {"Si71–O102": 1.62}, "bonded_neighbours_Å": {"Si71": "O78 1.60, O65 1.61, O102 1.62, O66 1.64", "O102": "P103 1.58, Si71 1.62", "O105": "P103 1.46"}, "bader_charges_e": {"Si71": 3.36, "O102": -1.64, "O105": -1.51}, "gap_eV": {"r²SCAN+rVV10": 4.98, "HSE06-D3(BJ)": 5.83}, "band_edges_from_the_vacuum_eV": {"r²SCAN+rVV10": {"highest_filled": -7.54, "lowest_empty": -2.56}, "HSE06-D3(BJ)": {"highest_filled": -8.06, "lowest_empty": -2.22}}, "dipole_e_Å": -0.82}, {"state": "the leaving gas", "is": "a molecule of H₂O", "lengths_Å": {"H113–O92": 0.96}, "bonded_neighbours_Å": {"O92": "H93 0.96, H113 0.96", "H113": "O92 0.96"}, "bader_charges_e": {"O92": -1.14, "H113": 0.57}, "homo_lumo_gap_eV": {"r²SCAN+rVV10": 7.22, "HSE06-D3(BJ)": 7.97}}, {"state": "the settled product", "bonded_neighbours_Å": {"Si71": "O78 1.60, O65 1.60, O66 1.63, O102 1.64", "O102": "P103 1.58, Si71 1.64", "O105": "P103 1.49"}, "bader_charges_e": {"Si71": 3.36, "O102": -1.64, "O105": -1.54}, "gap_eV": {"r²SCAN+rVV10": 4.89, "HSE06-D3(BJ)": 5.64}, "dipole_e_Å": -0.44}], "vibrations_at_its_top": {"method": "r²SCAN+rVV10, harmonic, with imaginary wavenumbers written as negative", "moving_atoms": "C6H8O6PSi", "zero_point_energy_less_the_reactants_eV": -0.01, "wavenumbers_per_cm": [3816, 3652, 3188, 3182, 3172, 3165, 3155, 1727, 1623, 1607, 1515, 1467, 1365, 1337, 1288, 1209, 1190, 1189, 1159, 1102, 1069, 1049, 1026, 1021, 1017, 1002, 999, 983, 956, 918, 889, 878, 803, 772, 731, 718, 712, 632, 629, 606, 568, 549, 534, 506, 487, 471, 456, 421, 406, 389, 347, 343, 309, 302, 285, 257, 181, 166, 163, 143, 87, 77, 69, 53, 27, -298]}, "positions_Å": {"saddle 1": "O65 10.68 1.75 13.44; O66 10.57 -0.87 13.89; Si71 10.44 0.62 14.63; O78 8.81 1.05 14.78; O92 10.27 0.04 16.34; H93 9.36 0.11 16.65; O102 12.14 0.87 15.09; P103 13.00 1.01 16.36; O104 14.17 -0.04 16.29; O105 12.12 0.88 17.58; C106 13.90 2.55 16.33; C107 13.49 3.61 17.13; C108 14.15 4.83 17.05; C109 15.22 4.99 16.17; C110 15.64 3.92 15.39; C111 14.99 2.70 15.46; H112 13.95 -0.96 16.07; H113 11.08 0.42 17.09; H114 12.67 3.47 17.83; H115 13.84 5.66 17.68; H116 15.74 5.94 16.11; H117 16.49 4.04 14.72; H118 15.33 1.87 14.86", "the surface after the step": "O65 10.73 1.83 13.41; O66 10.56 -0.79 13.92; Si71 10.25 0.72 14.48; O78 8.69 0.97 14.77; O102 11.02 0.97 15.88; P103 12.37 0.72 16.67; O104 13.17 -0.15 15.60; O105 12.20 0.12 17.99; C106 13.17 2.33 16.69; C107 12.92 3.17 17.77; C108 13.52 4.43 17.82; C109 14.37 4.84 16.80; C110 14.62 4.00 15.72; C111 14.02 2.74 15.67; H112 13.70 -0.85 16.00; H114 12.28 2.84 18.58; H115 13.33 5.08 18.67; H116 14.84 5.82 16.84; H117 15.30 4.31 14.94; H118 14.24 2.08 14.83"}}, {"sort": "scission of its O–H bond", "equation": "PhPO₃H₂ → C₆H₆O₃P* + H*, by O–H scission, opening one of the face's Si–O bonds", "reacting_bonds": {"where_the_path's_search_began": "with the molecule's H brought to an O atom bonded to two Si, and its O to a Si atom bonded to four O, across the bond between those", "bonds_to_form": ["H112–O80", "O102–Si75"], "bonds_to_break": ["O104–H112", "O80–Si75"]}, "outcome": "One saddle was found on the path. The product has a lower form, which a learned potential found and DFT relaxed, and the way to it wasn't calculated. The reaction energy is that form's.", "values": [{"quantity": "barrier, from the bound molecule to the highest saddle", "eV": {"r²SCAN+rVV10": 1.25, "HSE06-D3(BJ)": 1.41, "optB88-vdW": 1.44, "rev-vdW-DF2": 1.25, "ωB97M-V": 1.36}, "agreement": "The slab's 5 methods with dispersion span 0.19 eV, or 15% of r²SCAN+rVV10's value."}, {"quantity": "energy of the highest saddle, from the reactants apart", "eV": {"r²SCAN+rVV10": -0.43, "HSE06-D3(BJ)": -0.43, "optB88-vdW": -0.45, "rev-vdW-DF2": -0.33, "ωB97M-V": -0.34}, "agreement": "The slab's 5 methods with dispersion agree on the sign, and span 0.12 eV, or 28% of r²SCAN+rVV10's value."}, {"quantity": "reaction energy with all the products on the surface, from the reactants apart", "eV": {"r²SCAN+rVV10": -1.33, "HSE06-D3(BJ)": -1.34, "optB88-vdW": -1.36, "rev-vdW-DF2": -1.11, "ωB97M-V": -1.31}, "agreement": "The slab's 5 methods with dispersion agree on the sign, and span 0.25 eV, or 19% of r²SCAN+rVV10's value."}], "notes": ["Where two minima follow each other on the path, the saddle between them wasn't located. They can differ in conformation or in bonding."], "states": [{"state": "the saddle", "is": "a saddle", "energy_eV": -0.43, "lengths_Å": {"H112–O80": 1.16, "O102–Si75": 1.77, "O104–H112": 1.26, "O80–Si75": 1.85}, "angles_deg": {"O104–H112–O80": 167, "Si75–O80–H112": 116, "O80–Si75–O102": 83}, "imaginary_wavenumber_per_cm": 228, "bonded_neighbours_Å": {"Si75": "O73 1.64, O64 1.65, O89 1.71, O102 1.77, O80 1.85", "O80": "H112 1.16, Si79 1.65, Si75 1.85", "O102": "P103 1.53, Si75 1.77", "O104": "P103 1.51", "H112": "O80 1.16"}, "bader_charges_e": {"Si75": 3.37, "O80": -1.58, "O102": -1.62, "O104": -1.49, "H112": 0.65, "sum over the atoms from the gas": -0.08}, "gap_eV": {"r²SCAN+rVV10": 4.98, "HSE06-D3(BJ)": 5.73}, "dipole_e_Å": 0.11}, {"state": "the settled product", "bonded_neighbours_Å": {"Si75": "O73 1.61, O102 1.61, O64 1.62, O89 1.62", "O80": "H112 0.98, Si79 1.61", "O102": "P103 1.58, Si75 1.61", "O104": "P103 1.47", "H112": "O80 0.98"}, "bader_charges_e": {"Si75": 3.36, "O80": -1.5, "O102": -1.65, "O104": -1.52, "H112": 0.65}, "gap_eV": {"r²SCAN+rVV10": 4.99, "HSE06-D3(BJ)": 5.84}, "dipole_e_Å": -0.41}]}], "rates": {"about": "Rates are by transition-state theory, from each named method's energies on r²SCAN+rVV10's structures, with a value for each temperature. The spread is the range of the methods' logarithms. rev-vdW-DF2 and optB88-vdW are close kin, so their agreement shows little. Gases are ideal, with their translation, rigid rotation, symmetry number and spin. Calculated vibrations are r²SCAN+rVV10's harmonic ones, of the whole molecule and of the surface's light atoms that it engages. A small imaginary one counts as real, and any under 50 cm⁻¹ is raised to that. Estimated vibrations come from a rule of ours, which turns a gas's rigid motions into soft vibrations and is fitted to calculated ones, so their prefactors are only typical ones. On 919 calculated states, most of them outside that fit, it misses the free energy's thermal part by 12% on average (about 13-fold in a rate at 280 °C), and by far more with bulky ligands, so it's shifted to match a like calculated state where there is one. Every site is taken to cover 0.2 nm², to match the calculated one, to ignore its neighbours and to trap each molecule that strikes it while it's empty. Desorption follows from that by detailed balance. “At once” marks a constant over kT/h, about 10¹³ s⁻¹, where this theory fails and no spread is given. A reaction's rate is how fast an unreacted site is converted for good, if that were its only reaction. A product can fall back until its by-product leaves, or until a further step uses it up, which is assumed to take a second. Only the time that a site spends unreacted is counted, so a rate can exceed that step's. The rate includes the wait for a molecule, so it can't exceed the collisions, and methods that all reach that limit may still differ on the barrier. Tunnelling, other conformers and a weakly bound molecule's free gliding are left out, so the spread isn't the whole error. These are single steps on an ideal face, and not rates of growth.", "celsius": [150, 250, 350, 450], "gas_pressure_Pa": 10, "log10_collisions_with_a_site_per_second": [4.3, 4.3, 4.2, 4.2], "the_whole_molecule": {"vibrations": "calculated", "entropy_of_adsorption_J_per_mol_K_at_250_C_and_1_bar": -225, "desorption": {"log10_prefactor_per_second_at_250_C": 19.8, "arrhenius_activation_energy_eV_at_250_C": {"r²SCAN+rVV10": 1.59, "rev-vdW-DF2": 1.49, "optB88-vdW": 1.8, "HSE06-D3(BJ)": 1.76, "ωB97M-V": 1.61}, "log10_rate_constant_per_second": {"r²SCAN+rVV10": [0.8, 4.5, 6.9, 8.7], "rev-vdW-DF2": [2.1, 5.5, 7.8, 9.4], "optB88-vdW": [-1.7, 2.5, 5.2, 7.2], "HSE06-D3(BJ)": [-1.1, 2.9, 5.6, 7.5], "ωB97M-V": [0.6, 4.3, 6.8, 8.6], "spread": [3.8, 3.0, 2.6, 2.2]}}, "log10_share_of_sites_taken_if_it_did_not_react": {"r²SCAN+rVV10": [0.0, -0.4, -2.7, -4.5], "rev-vdW-DF2": [0.0, -1.3, -3.6, -5.2], "optB88-vdW": [0.0, 0.0, -1.1, -3.0], "HSE06-D3(BJ)": [0.0, 0.0, -1.4, -3.3], "ωB97M-V": [0.0, -0.3, -2.6, -4.4], "spread": [0.0, 1.3, 2.5, 2.2]}}, "reactions": [{"equation": "OH* + PhPO₃H₂ → C₆H₆O₃P* + H₂O", "vibrations": "calculated", "over_its_transition_state_from_the_bound_molecule": {"log10_prefactor_per_second_at_250_C": 12.4, "arrhenius_activation_energy_eV_at_250_C": {"r²SCAN+rVV10": 0.75, "rev-vdW-DF2": 0.76, "optB88-vdW": 0.84, "HSE06-D3(BJ)": 0.83, "ωB97M-V": 0.83}, "log10_rate_constant_per_second": {"r²SCAN+rVV10": [3.5, 5.2, 6.3, 7.2], "rev-vdW-DF2": [3.4, 5.1, 6.3, 7.1], "optB88-vdW": [2.4, 4.3, 5.6, 6.5], "HSE06-D3(BJ)": [2.5, 4.4, 5.7, 6.6], "ωB97M-V": [2.5, 4.4, 5.7, 6.6], "spread": [1.1, 0.9, 0.7, 0.7]}}, "log10_reverse_rate_constant_per_second": {"r²SCAN+rVV10": [6.3, 7.1, 7.7, 8.1], "rev-vdW-DF2": [6.7, 7.4, 7.9, 8.3], "optB88-vdW": [6.5, 7.2, 7.8, 8.2], "HSE06-D3(BJ)": [6.2, 7.0, 7.6, 8.0], "ωB97M-V": [5.3, 6.3, 7.0, 7.5], "spread": [1.4, 1.1, 0.9, 0.8]}, "desorption_of_its_by_product": {"log10_prefactor_per_second_at_250_C": 15.3, "arrhenius_activation_energy_eV_at_250_C": {"r²SCAN+rVV10": 0.6, "rev-vdW-DF2": 0.53, "optB88-vdW": 0.56, "HSE06-D3(BJ)": 0.55, "ωB97M-V": 0.55}, "log10_rate_constant_per_second": {"r²SCAN+rVV10": [8.2, 9.6, 10.5, 11.1], "rev-vdW-DF2": [9.0, 10.2, 11.0, 11.6], "optB88-vdW": [8.6, 9.9, 10.7, 11.3], "HSE06-D3(BJ)": [8.8, 10.0, 10.9, 11.4], "ωB97M-V": [8.7, 10.0, 10.8, 11.4], "spread": [0.8, 0.6, 0.5, 0.5]}}, "log10_chance_that_a_colliding_molecule_reacts_before_it_leaves": {"r²SCAN+rVV10": [0.0, -0.1, -0.7, -1.5], "rev-vdW-DF2": [0.0, -0.5, -1.5, -2.3], "optB88-vdW": [0.0, 0.0, -0.2, -0.8], "HSE06-D3(BJ)": [0.0, 0.0, -0.3, -1.0], "ωB97M-V": [0.0, -0.3, -1.2, -2.0], "spread": [0.0, 0.5, 1.3, 1.5]}, "log10_rate_per_site_per_second_if_it_were_the_only_reaction": {"r²SCAN+rVV10": [3.4, 4.1, 3.5, 2.7], "rev-vdW-DF2": [3.3, 3.7, 2.7, 1.9], "optB88-vdW": [2.4, 4.0, 4.1, 3.4], "HSE06-D3(BJ)": [2.5, 4.0, 4.0, 3.2], "ωB97M-V": [2.5, 3.8, 3.1, 2.2], "spread": [1.0, 0.4, 1.4, 1.5]}}, {"equation": "PhPO₃H₂ → C₆H₆O₃P* + H*, by O–H scission, opening one of the face's Si–O bonds", "note": "By r²SCAN+rVV10 at 150 °C its product mostly falls back, so its rate rests on the assumed further step, and would be higher if that is quicker.", "vibrations": "calculated and estimated", "over_its_transition_state_from_the_bound_molecule": {"log10_prefactor_per_second_at_250_C": 12.4, "log10_rate_constant_per_second": {"r²SCAN+rVV10": [-1.6, 1.1, 2.9, 4.2], "rev-vdW-DF2": [-1.5, 1.1, 2.9, 4.2], "optB88-vdW": [-3.9, -0.8, 1.3, 2.9], "HSE06-D3(BJ)": [-3.6, -0.5, 1.6, 3.1], "ωB97M-V": [-2.9, 0.0, 2.0, 3.4], "spread": [2.4, 1.9, 1.6, 1.3]}}, "log10_rate_per_site_per_second_if_it_were_the_only_reaction": {"r²SCAN+rVV10": [-4.1, -3.9, -5.7, -7.2], "rev-vdW-DF2": [-5.4, -5.8, -7.5, -8.7], "optB88-vdW": [-6.2, -5.2, -5.5, -7.0], "HSE06-D3(BJ)": [-6.0, -5.0, -5.7, -7.1], "ωB97M-V": [-4.6, -4.2, -5.9, -7.3], "spread": [2.1, 1.9, 2.0, 1.7]}}]}, "run_times": ["placing of the adsorbate's starts, by geometry alone: 4 s on 4 vCPUs (AMD EPYC).", "relaxations with a learned potential, and not DFT, 2 runs (118 atoms): 1 to 50 s each on one shared H100.", "anneals by molecular dynamics, and relaxations with a learned potential, and not DFT, 3 runs (115 to 118 atoms): 40 to 61 s each on one shared H100.", "search for poses with the learned potential PET-MAD-S 1.6.0 and D3 (118 atoms): 1,862 s on 16 vCPUs (AMD EPYC).", "r²SCAN+rVV10 relaxation, with the learned potential PET-MAD choosing the steps, 14 runs (101 to 118 atoms): 36 to 226 s each on 16 vCPUs (AMD EPYC, Intel Xeon).", "r²SCAN+rVV10 single point, with a search for lower electronic states, 18 runs (101 to 118 atoms): 47 to 449 s each on 16 vCPUs (AMD EPYC, Intel Xeon).", "r²SCAN+rVV10 relaxation of a molecule in the DFT code, with the learned potential PET-MAD choosing the steps, 2 runs (3 to 17 atoms): 29 to 34 s each on 8 vCPUs (AMD EPYC, Intel Xeon).", "r²SCAN+rVV10 single point of a molecule in the DFT code, with a search for lower electronic states, 2 runs (3 to 17 atoms): 50 to 55 s each on 8 vCPUs (AMD EPYC, Intel Xeon).", "search for the step's paths with the learned potential PET-MAD and D3(BJ), 2 runs (118 atoms): 6,387 to 6,549 s each on 16 vCPUs (AMD EPYC).", "first guesses at the step's saddles with the learned potential PET-MAD and D3(BJ), 2 runs (118 atoms): 427 to 536 s each on 16 vCPUs (AMD EPYC).", "searches for saddles and their ends with a learned potential, and not DFT, 6 runs (118 atoms): 68 to 494 s each on one shared H100.", "turning groups about their bonds, with no energies, 2 runs: 3 s each on 4 vCPUs (AMD EPYC).", "checks of the proposed structures with the learned potential PET-MAD and D3(BJ), 2 runs (118 atoms): 521 to 563 s each on 8 vCPUs (AMD EPYC).", "r²SCAN+rVV10 search for saddles and their ends in the DFT code, with the learned potential PET-MAD choosing the steps, 2 runs (118 atoms): 1,373 to 2,154 s each on 32 vCPUs (AMD EPYC, Intel Xeon).", "rev-vdW-DF2 single point, with a search for lower electronic states, 4 runs (101 to 118 atoms): 30 to 138 s each on 16 vCPUs (AMD EPYC, Intel Xeon).", "optB88-vdW single point, with a search for lower electronic states, 4 runs (101 to 118 atoms): 29 to 47 s each on 16 vCPUs (AMD EPYC).", "HSE06-D3(BJ) single point, with a search for lower electronic states, 3 runs (115 to 118 atoms): 164 to 200 s each on 16 vCPUs (AMD EPYC).", "ωB97M-V single point, with a search for lower electronic states, 3 runs (115 to 118 atoms): 629 to 818 s each on 16 vCPUs (AMD EPYC, Intel Xeon).", "rev-vdW-DF2 single point of a molecule in the DFT code, with a search for lower electronic states, 2 runs (3 to 17 atoms): 31 to 54 s each on 8 vCPUs (AMD EPYC, Intel Xeon).", "optB88-vdW single point of a molecule in the DFT code, with a search for lower electronic states, 2 runs (3 to 17 atoms): 31 to 43 s each on 8 vCPUs (AMD EPYC, Intel Xeon).", "HSE06-D3(BJ) single point of a molecule in the DFT code, with a search for lower electronic states (17 atoms): 81 s on 16 vCPUs (Intel Xeon).", "ωB97M-V single point of a molecule in the DFT code, with a search for lower electronic states (17 atoms): 74 s on 16 vCPUs (AMD EPYC).", "HSE06-D3(BJ) single point of a molecule in the DFT code, with a search for lower electronic states (3 atoms): 33 s on 8 vCPUs (Intel Xeon).", "ωB97M-V single point of a molecule in the DFT code, with a search for lower electronic states (3 atoms): 91 s on 8 vCPUs (Intel Xeon).", "HSE06-D3(BJ) single point, with a search for lower electronic states (101 atoms): 13 s on one H200.", "ωB97M-V single point, with a search for lower electronic states (101 atoms): 31 s on one H200.", "rev-vdW-DF2 single points on 5 structures in the DFT code, with a search for lower electronic states (118 atoms): 173 s on 16 vCPUs (AMD EPYC).", "optB88-vdW single points on 5 structures in the DFT code, with a search for lower electronic states (118 atoms): 348 s on 16 vCPUs (AMD EPYC).", "HSE06-D3(BJ) single points on 5 structures in the DFT code, with a search for lower electronic states (118 atoms): 887 s on 16 vCPUs (AMD EPYC).", "ωB97M-V single points on 5 structures in the DFT code, with a search for lower electronic states (118 atoms): 3,247 s on 16 vCPUs (AMD EPYC).", "rev-vdW-DF2 single points on 3 structures in the DFT code, with a search for lower electronic states (118 atoms): 124 s on 16 vCPUs (AMD EPYC).", "optB88-vdW single points on 3 structures in the DFT code, with a search for lower electronic states (118 atoms): 250 s on 16 vCPUs (AMD EPYC).", "HSE06-D3(BJ) single points on 3 structures in the DFT code, with a search for lower electronic states (118 atoms): 1,411 s on 16 vCPUs (Intel Xeon).", "ωB97M-V single points on 3 structures in the DFT code, with a search for lower electronic states (118 atoms): 2,011 s on 16 vCPUs (AMD EPYC).", "r²SCAN+rVV10 force constants by finite differences in the DFT code, 12 runs (101 to 118 atoms): 178 to 1,898 s each on 16 vCPUs (AMD EPYC, Intel Xeon).", "r²SCAN+rVV10 force constants by finite differences in the DFT code, 2 runs (3 to 17 atoms): 45 to 1,446 s each on 8 vCPUs (AMD EPYC, Intel Xeon)."]}